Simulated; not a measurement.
{"formula": "GaN", "space_group": "F-43m", "property": "the optical frequencies, with the atoms that move in each", "method": {"name": "lattice dynamics at Γ, starting from the crystal as relaxed in LAK", "program": "VASP 6.6.1", "run_in": "LAK", "as_run": ["VASP calculated the vibrations at Γ from displacements in LAK, for the relaxed crystal."], "in_general": "The harmonic frequencies at the zone centre of the primitive cell are calculated in the ground state's own method and magnetic order, for a metal or an insulator. They leave out the longitudinal shift, anharmonicity and the rest of the zone, so they can't show that a crystal is stable. Against 15 or more crystals' measurements, r²SCAN's and HSE06's highest frequency was typically 2 or 3% off, more if soft. Our DFT code gives the force constants, or VASP the forces on displaced atoms, from which our own scripts take them. The scripts impose the crystal's symmetry and the acoustic sum rule, and find the modes."}, "notes": ["VASP calculated the vibrations at Γ from displacements in LAK, for the relaxed crystal."], "structure": {"cell": {"a": 4.548}, "sites": [["Ga", "4a", 0, 0, 0], ["N", "4c", 0.25, 0.25, 0.25]], "relaxed_in": "LAK", "starting_structure": "a calculated one from the Open Quantum Materials Database"}, "values": {"lowest_optical_vibration_at_Γ_in_cm⁻¹": 541, "highest_vibration_at_Γ_without_the_longitudinal_shift_in_cm⁻¹": 541}, "notes_on_the_results": {"notes": ["Optical vibrations at Γ in cm⁻¹: 541 (×3). Its kinetic energy is 83% N and 17% Ga. In a polar crystal these are the transverse frequencies.", "Each element's frequency in cm⁻¹, if one of its atoms moved in every primitive cell, all in step, with the other atoms held, as a root mean square over sites and directions: Ga 221 and N 493. That leaves out the forces between an atom and its own copies, the nearest 3.2 Å away, so an atom that moved alone could be far faster. The root mean square of all the frequencies at Γ, with the three acoustic ones as zero, is 382 cm⁻¹."]}, "run_times": {"this_calculation": ["VASP, LAK forces in one displaced cell for Γ phonons, 4 runs (2 atoms, 9×9×9 k-mesh): 17 to 30 s each on 16 vCPUs (AMD EPYC), summing to 85 s."]}}